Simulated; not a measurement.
{"formula": "CaSbO2At", "space_group": "Cmcm", "property": "spin–orbit splittings at the band edges", "method": {"name": "r²SCAN with spin–orbit coupling", "program": "dft", "known_error": "In our tests on 11 semiconductors with no atom heavier than tellurium, r²SCAN's split-off energies were typically 5% under the measured ones (in Carrier and Wei, arXiv:cond-mat/0403409), while its gaps are usually too narrow, and its spin splittings have had only one test against measurement (Sakano et al., arXiv:1205.3005)."}, "notes": ["The bands, and so the gap, were made self-consistent with spin–orbit coupling, with no atom moved.", "The crystal has an inversion, which with time reversal keeps every level twofold, so no band's spins are split.", "Coordinates of k are in the reciprocal axes of the conventional cell.", "The remaining notes are on the crystal's structure and ground state.", "Nearly all the compounds of At from which the hull is built are copies of like elements' compounds, so a missing competing phase is likelier than usual.", "Spin–orbit coupling, left out unless a result names it, is strong in At. In our r²SCAN tests it raised four astatides' formation energies by 0.2 eV per At atom, lowered KAtF₄'s by as much, and narrowed the astatides' gaps by up to 0.9 eV.", "The gap in r²SCAN is typically 20 to 30% too narrow, by our tests.", "With spin–orbit coupling a gap in r²SCAN is usually too narrow, so it needn't be nearer the real one than the gap without."], "values": {"r²SCAN_gap_without_the_coupling_eV": 2.68, "r²SCAN_gap_with_the_coupling_eV": 2.29, "valence_top_at": "zone-boundary point k = (0, 1, 0)", "conduction_bottom_at": "near k = (0.2, 0, 0)", "valence_spin_splitting_meV": 0, "valence_spin_splitting_coefficient_α_eV_Å": 0, "conduction_spin_splitting_meV": 0, "conduction_spin_splitting_coefficient_α_eV_Å": 0}, "structure": {"cell": {"a": 5.716, "b": 13.608, "c": 5.517}, "sites": [["Ca", "4c", 0, 0.0855, 0.25], ["Sb", "4c", 0, 0.4299, 0.25], ["O", "8e", 0.2724, 0, 0], ["At", "4c", 0, 0.7608, 0.25]], "relaxed_in": "r²SCAN", "starting_structure": "a guess, made by putting other elements into another crystal's structure, with its cell estimated from like compounds, by learned potentials and a fit to DFT's volumes"}, "ground_state": {"method": "r²SCAN", "program": "dft", "energy_above_hull_meV_per_atom": 0, "magnetic_order": "none"}, "notes_on_the_results": {"notes": ["Without the coupling, neither edge is a threefold level that lies clear of the other bands, so no split-off energy is given."]}, "run_times": {"this_property": ["r²SCAN+SOC single point with band energies (10 atoms, 48 k-points, with a search for the band edges over many further k-points): 4.2 min on 16 vCPUs (Intel Xeon)."]}}